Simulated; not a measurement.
{"formula": "Mn2AsO6", "space_group": "P321", "property": "plasma frequency and Fermi velocity", "method": {"name": "r²SCAN+U (U = 1.7 eV on Mn)", "program": "The DFT code and BoltzTraP2 26.3.1", "known_error": "In our tests on 28 metals, its plasma frequencies missed the measured ones by 13% in the median and were mostly too high, most of all in the magnets Fe and FeSn, at 1.7 and 2.6 times the measured."}, "notes": ["BoltzTraP2 interpolated the bands from 255 irreducible k-points. The sums over the Fermi surface are at 300 K, without spin–orbit coupling. The plasma frequency is Drude's, unscreened. All electrons are taken to have one mean free path λ, which isn't calculated. Correlations that make electrons heavier are left out.", "These figures depend on the U, and this method can leave a real Mott insulator metallic.", "These are the figures of the magnetic order that is given, and can change much with that order.", "The remaining notes are on the crystal's structure and ground state.", "r²SCAN+U can choose the wrong magnetic order, or give one to a crystal that really has none."], "caution": "Some of these results are doubtful; see the notes after them.", "structure": {"cell": {"a": 8.222, "c": 4.443}, "sites": [["Mn", "3e", 0.3555, 0, 0], ["Mn", "3f", 0.687, 0, 0.5], ["As", "1a", 0, 0, 0], ["As", "2d", "1/3", "2/3", 0.486], ["O", "6g", 0.098, 0.2147, 0.2261], ["O", "6g", 0.1187, 0.5799, 0.2582], ["O", "6g", 0.2255, 0.7718, 0.7078]], "relaxed_in": "r²SCAN+U (U = 1.7 eV on Mn)", "starting_structure": "a calculated one from the Alexandria database"}, "values": {"plasma_frequency_eV": 0.89, "rms_fermi_velocity_1e5_m_per_s": 2.46, "resistivity_times_mean_free_path_1e-16_ohm_m2": 157, "lowest_plasma_frequency_eV": 0.74, "highest_plasma_frequency_eV": 1.13, "resistivity_times_mean_free_path_along_best_axis_1e-16_ohm_m2": 103, "resistivity_times_mean_free_path_along_worst_axis_1e-16_ohm_m2": 213, "spin_polarisation_of_current_percent": 100}, "ground_state": {"method": "r²SCAN+U", "program": "dft", "energy_above_hull_meV_per_atom": 16, "magnetic_order": "ferromagnetic", "kind_of_order_is_decided_in_this_method": false}, "notes_on_the_results": {"notes": ["The plasma frequency is 0.74 eV in the ab plane and 1.13 along c, with a root mean square of 0.89.", "The resistivity times λ is 213 × 10⁻¹⁶ Ω m² in the ab plane and 103 along c, with a harmonic mean of 157.", "The mean plasma frequency is 0.89 eV for the majority spin and 0.00 eV for the minority spin, which add in squares. In these sums the two spins have 0.05 and 0.00 states per eV and atom. With one relaxation time, the current's spin polarisation is 100%, in favour of the majority spin.", "In this method it has few carriers, whose number rests on a slight overlap of the bands, so these figures are only rough.", "The remaining notes are on the crystal's structure and ground state.", "The magnetic order is undecided, since the lowest states are too close to rank with confidence.", "The crystal comes out as a metal with its U, which suits insulators: a U favours moments, and an order of charges or orbitals that would open a gap can be missed."]}, "run_times": {"this_property": ["r²SCAN+U single point with band energies, 5 runs (27 atoms, 360 k-points, spin-polarised): from 74 s (bands at 44 k-points) to 3.2 min (bands at 320 k-points) on 16 vCPUs (AMD EPYC), summing to 11 min.", "BoltzTraP2, band interpolation and Boltzmann transport, 3 runs (27 atoms, 6 bands): from 3 s (44 irreducible k-points) to 3 s (255 irreducible k-points) on 4 vCPUs, summing to 9 s.", "Together these used 3.0 vCPU-hours."]}}